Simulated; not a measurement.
{"material": "P2₁3 PdGa(100) on I4₁/amd Mo₂N(001)", "family": "joints between two conductors", "design": {"substrate": "Mo2N", "film": "PdGa", "fit": 1}, "method": "One abrupt interface between two stoichiometric slabs in vacuum, at 0 K, with the film strained to the substrate. Indices are on the axes of each space group's standard setting. Each crystal was relaxed beforehand in r²SCAN+rVV10 in VASP. The learned potential PET-MAD ranked its faces and endings, and with D3 chose the arrangement, and but for magnetic metals and some other magnets set the film's thinning and inner displacements and each slab's far face, which DFT holds as they are. r²SCAN+rVV10 in our DFT code (PAW, 480 eV, dipole correction) relaxed up to 6 Å on each side of the interface, and the same atoms of each slab alone, for up to three pairs of endings. The values are those of the pair with the highest work of separation less the cost of its two cuts, which is the potential's less what the bare slabs gain in DFT.", "check_against_measurements": {"summary": "The works were compared with published values for 30 pairs. The 6 pairs of solid elements, whose values rest on estimated surface energies, were 0.27 J/m² off (root mean square), but the 24 of a metal on a carbide, nitride or boride, mostly measured as liquid drops and then raised by 28% (the median by which the solid metals' calculated surface energies exceed their liquids' measured surface tensions), were 1.3 J/m² too high on average, and their differences hardly beat predicting none (1.15 against 1.26 J/m²). The work functions of 41 faces, nearly all of elements, were 0.31 eV off, and 0.11 eV too low on average. Works between other compounds, and the distance, are unchecked. About a fifth of the library was added after this comparison: most of its magnets, ordered alloys and semimetals, every crystal of over 24 atoms, and those with Pr, Nd or a noble gas.", "properties": {"work of separation": {"bar": "missed, with an error in a change of 1.18 J/m², against a bar of 0.45 and 1.44 for predicting no change", "least_change_taken_as_resolved": "1.45 J/m²"}, "contact potential": {"bar": "missed, with an error in a change of 0.41 eV, against a bar of 0.30 and 0.82 for predicting no change", "least_change_taken_as_resolved": "0.45 eV"}}}, "warnings": ["Nothing tests how far the two crystals would react in time, or whether this interface could be grown. Other faces, endings or oxygen contents can give very different values."], "caution": "Some of these results are doubtful; see the notes after them.", "substrate": {"formula": "Mo2N", "space_group": "I4_1/amd", "lattice_lengths_A": [4.255, 4.255, 7.913], "face": "(001)", "cells_in_the_ending": 1, "outer_planes_before_relaxing": "Mo₂N, Mo₂N at 2.1 Å", "on_the_relaxed_bare_face": "each element's outermost atom lies at a depth of 0.0 Å for N and 0.3 Å for Mo", "bare_work_function_eV": 3.76}, "film": {"formula": "PdGa", "space_group": "P2_13", "lattice_lengths_A": [4.889, 4.889, 4.889], "face": "(100)", "cells_in_the_ending": 1, "outer_planes_before_relaxing": "PdGa, PdGa at 1.0 Å, PdGa at 2.5 Å", "on_the_relaxed_bare_face": "each element's outermost atom lies at a depth of 0.0 Å for Ga and 0.0 Å for Pd", "note": "The lattice lengths are the unstrained crystal's, and the bare levels the strained film's.", "bare_work_function_eV": 4.46}, "fit": "4 cells of PdGa(100) on 5 of Mo₂N(001), with [010] along [120], in 90.5 Å² and 170 atoms; the film is strained by −2.7% and −2.7% in the plane and +3.2% along its normal", "values": {"work_of_separation_J_per_m2": 2.46, "shortest_distance_across_A": 2.4, "contact_potential_eV": 0.7}, "standard_errors": {}, "definitions": {"work_of_separation_J_per_m2": "The energy to part the interface into two relaxed slabs, with the film still strained.", "shortest_distance_across_A": "The shortest distance between an atom of the substrate and one of the film.", "contact_potential_eV": "The film's work function less the substrate's, on the bare faces that join."}, "search": ["the learned potential PET-MAD, with D3's dispersion, relaxed 32 placings, and has a work of separation of 2.73 J/m² for this one", "Mo₂N ends, before relaxing and in one cell of its face, in Mo₂N, Mo₂N at 2.1 Å", "PdGa ends, before relaxing and in one cell of its face, in PdGa, PdGa at 1.0 Å, PdGa at 2.5 Å", "PdGa is chiral, and the search may have laid it in either hand"], "other_endings": [], "bonding": "shortest distance across 2.40 Å (Pd–N, the film's atom first); contacts within 1.17 times their covalent radii and 0.7 Å of both atoms' shortest: Pd–N 1.1 per nm² at 2.40 Å, Ga–Mo 13.3 per nm² at 2.62–3.20 Å, Pd–Mo 14.4 per nm² at 2.63–3.35 Å", "structure": {"cell_A": [[4.255, 8.51, 0.0], [-8.51, 4.255, 0.0], [0.0, 0.0, 38.4]], "symbols": "Mo N Mo Mo N Mo Mo N Mo Mo N Mo Mo N Mo Mo N Mo Mo N Mo Mo N Mo Mo N Mo Mo N Mo Mo N Mo Mo N Mo Mo N Mo Mo N Mo Mo N Mo Mo N Mo Mo N Mo Mo N Mo Mo N Mo Mo N Mo Mo N Mo Mo N Mo Mo N Mo Mo N Mo Mo N Mo Mo N Mo Mo N Mo Mo N Mo Mo N Mo Mo N Mo Pd Ga Ga Pd Pd Ga Ga Pd Pd Ga Ga Pd Pd Ga Ga Pd Pd Ga Ga Pd Pd Ga Ga Pd Pd Ga Ga Pd Pd Ga Ga Pd Pd Ga Ga Pd Pd Ga Ga Pd Pd Ga Ga Pd Pd Ga Ga Pd Pd Ga Ga Pd Pd Ga Ga Pd Pd Ga Ga Pd Pd Ga Ga Pd Pd Ga Ga Pd Pd Ga Ga Pd Pd Ga Ga Pd Pd Ga Ga Pd", "substrate_atoms": 90, "positions_from_the_learned_potential_A": [[-2.15, 6.51, 7.87], [-4.28, 6.31, 7.57], [-0.01, 8.48, 7.92], [-2.15, 4.26, 9.62], [-2.17, 6.36, 9.86], [-0.03, 6.33, 9.74], [-4.29, 4.28, 11.67], [-2.18, 4.26, 11.75], [-2.11, 6.39, 11.93], [-4.26, 6.38, 13.53], [-4.17, 4.25, 13.75], [-2.07, 8.5, 13.82], [-2.08, 6.4, 15.71], [-4.2, 6.38, 15.58], [-0.02, 8.53, 15.9], [-2.06, 4.24, 17.5], [-2.15, 6.35, 17.75], [-0.06, 6.41, 17.71], [-2.15, 10.77, 7.87], [-4.28, 10.56, 7.57], [-4.27, 4.22, 7.92], [-2.15, 8.52, 9.62], [-2.17, 10.62, 9.86], [-0.03, 10.59, 9.74], [-4.29, 8.53, 11.67], [-2.18, 8.51, 11.75], [-2.11, 10.64, 11.93], [-4.27, 10.64, 13.54], [-4.17, 8.51, 13.76], [-6.32, 4.24, 13.8], [-2.06, 10.66, 15.79], [-4.18, 10.62, 15.59], [-4.28, 4.24, 15.88], [-2.14, 8.52, 17.63], [-2.15, 10.67, 17.87], [-4.31, 2.16, 17.73], [-6.41, 6.51, 7.87], [-0.03, 2.05, 7.57], [-4.27, 8.48, 7.92], [-6.41, 4.26, 9.62], [-6.42, 6.36, 9.86], [-4.28, 6.33, 9.74], [-0.03, 0.02, 11.67], [-6.43, 4.26, 11.75], [-6.37, 6.39, 11.93], [-0.02, 2.13, 13.55], [-8.42, 4.25, 13.75], [-6.32, 8.51, 13.81], [-6.32, 6.39, 15.79], [0.09, 2.13, 15.61], [-4.3, 8.5, 15.88], [-6.34, 4.28, 17.72], [-6.42, 6.38, 17.83], [-4.25, 6.38, 17.65], [2.1, 6.51, 7.87], [-0.03, 6.31, 7.57], [-4.27, 12.73, 7.92], [2.1, 4.26, 9.62], [2.09, 6.36, 9.86], [-4.28, 10.59, 9.74], [-0.03, 4.28, 11.67], [2.08, 4.26, 11.75], [2.14, 6.39, 11.93], [-0.02, 6.39, 13.56], [0.08, 4.26, 13.75], [2.18, 8.52, 13.81], [2.17, 6.35, 15.76], [0.07, 6.4, 15.64], [-8.45, 4.25, 15.87], [-6.37, 8.51, 17.71], [2.09, 6.39, 17.79], [-4.28, 10.66, 17.64], [-2.15, 2.26, 7.87], [-0.03, 10.56, 7.57], [-0.01, 4.22, 7.92], [2.1, 8.52, 9.62], [-2.17, 2.11, 9.86], [-0.03, 2.08, 9.74], [-0.03, 8.53, 11.67], [2.08, 8.51, 11.75], [-2.11, 2.13, 11.93], [-0.01, 10.64, 13.56], [0.08, 8.51, 13.77], [-2.07, 4.25, 13.82], [-2.08, 2.1, 15.69], [-4.19, 2.13, 15.63], [0.09, 4.27, 15.87], [2.21, 8.5, 17.55], [-2.18, 2.11, 17.74], [-0.1, 2.15, 17.65], [-4.38, 2.23, 30.76], [-1.86, 1.99, 30.83], [-3.24, 4.33, 30.03], [-0.72, 4.1, 29.83], [-0.93, 1.57, 28.32], [-3.51, 1.8, 28.35], [0.09, 3.67, 27.4], [-2.42, 3.87, 27.34], [-0.08, 10.67, 25.91], [-1.72, 1.93, 25.83], [-3.21, 4.29, 24.88], [-0.71, 4.13, 24.84], [-0.92, 1.6, 23.39], [-3.49, 1.81, 23.33], [0.1, 3.71, 22.39], [-2.41, 3.85, 22.24], [-4.33, 2.19, 20.87], [-1.71, 1.99, 20.57], [-3.47, 4.24, 19.7], [-0.61, 4.17, 19.76], [-0.13, 0.11, 30.76], [-6.11, 4.12, 30.83], [1.01, 2.2, 30.03], [-4.98, 6.23, 29.83], [-5.19, 3.69, 28.32], [-7.77, 3.92, 28.35], [-4.16, 5.8, 27.4], [-6.68, 6.0, 27.34], [4.18, 8.54, 25.91], [-5.97, 4.06, 25.83], [1.03, 2.18, 24.93], [-4.95, 6.23, 24.89], [-5.18, 3.68, 23.37], [-7.81, 3.91, 23.33], [-4.09, 5.82, 22.48], [-6.69, 5.99, 22.47], [-0.03, 0.07, 19.59], [-6.17, 4.0, 20.86], [1.0, 2.26, 20.12], [-5.04, 6.12, 20.22], [-2.25, 6.49, 30.76], [0.27, 6.24, 30.83], [-1.12, 8.58, 30.03], [1.4, 8.36, 29.83], [1.2, 5.82, 28.32], [-1.39, 6.05, 28.35], [2.22, 7.93, 27.4], [-0.29, 8.13, 27.34], [-2.2, 6.41, 25.91], [0.41, 6.19, 25.83], [-1.06, 8.54, 24.91], [1.45, 8.37, 24.85], [1.24, 5.83, 23.37], [-1.36, 6.01, 23.25], [2.37, 8.0, 22.38], [-0.25, 8.12, 22.41], [-2.25, 6.42, 20.82], [0.35, 6.18, 20.78], [-1.06, 8.52, 19.98], [1.39, 8.37, 20.07], [2.0, 4.36, 30.76], [-3.98, 8.37, 30.83], [3.14, 6.45, 30.03], [-2.85, 10.48, 29.83], [-3.06, 7.95, 28.32], [-5.64, 8.18, 28.35], [-2.03, 10.06, 27.4], [-4.55, 10.25, 27.34], [2.05, 4.29, 25.91], [-3.85, 8.32, 25.83], [3.17, 6.41, 24.92], [-2.81, 10.49, 24.87], [-3.01, 7.92, 23.45], [-5.58, 8.17, 23.35], [-2.01, 9.99, 22.43], [-4.51, 10.24, 22.44], [2.13, 4.31, 20.95], [-4.18, 8.35, 19.49], [3.05, 6.44, 20.13], [-2.83, 10.37, 20.06]], "relaxed_positions_A": [[-2.15, 6.51, 7.87], [-4.28, 6.31, 7.57], [-0.01, 8.48, 7.92], [-2.15, 4.26, 9.62], [-2.17, 6.36, 9.86], [-0.03, 6.33, 9.74], [-4.29, 4.28, 11.67], [-2.18, 4.26, 11.75], [-2.11, 6.39, 11.93], [-4.26, 6.38, 13.56], [-4.26, 4.25, 13.78], [-2.13, 8.51, 13.83], [-2.13, 6.41, 15.73], [-4.26, 6.38, 15.62], [-0.0, 8.53, 15.92], [-2.11, 4.25, 17.55], [-2.11, 6.37, 17.8], [-0.05, 6.41, 17.74], [-2.15, 10.77, 7.87], [-4.28, 10.56, 7.57], [-4.27, 4.22, 7.92], [-2.15, 8.52, 9.62], [-2.17, 10.62, 9.86], [-0.03, 10.59, 9.74], [-4.29, 8.53, 11.67], [-2.18, 8.51, 11.75], [-2.11, 10.64, 11.93], [-4.26, 10.64, 13.54], [-4.25, 8.51, 13.78], [-6.39, 4.25, 13.83], [-2.14, 10.66, 15.74], [-4.25, 10.63, 15.6], [-4.3, 4.24, 15.91], [-2.16, 8.54, 17.66], [-2.1, 10.68, 17.79], [-4.21, 2.14, 17.76], [-6.41, 6.51, 7.87], [-0.03, 2.05, 7.57], [-4.27, 8.48, 7.92], [-6.41, 4.26, 9.62], [-6.42, 6.36, 9.86], [-4.28, 6.33, 9.74], [-0.03, 0.02, 11.67], [-6.43, 4.26, 11.75], [-6.37, 6.39, 11.93], [0.01, 2.13, 13.56], [-8.51, 4.25, 13.77], [-6.39, 8.51, 13.83], [-6.38, 6.4, 15.72], [0.0, 2.13, 15.63], [-4.32, 8.5, 15.89], [-6.42, 4.28, 17.68], [-6.4, 6.38, 17.74], [-4.17, 6.38, 17.7], [2.1, 6.51, 7.87], [-0.03, 6.31, 7.57], [-4.27, 12.73, 7.92], [2.1, 4.26, 9.62], [2.09, 6.36, 9.86], [-4.28, 10.59, 9.74], [-0.03, 4.28, 11.67], [2.08, 4.26, 11.75], [2.14, 6.39, 11.93], [0.0, 6.39, 13.59], [-0.0, 4.26, 13.76], [2.12, 8.5, 13.84], [2.14, 6.35, 15.73], [0.0, 6.4, 15.68], [-8.47, 4.25, 15.89], [-6.42, 8.5, 17.71], [2.09, 6.37, 17.77], [-4.26, 10.64, 17.67], [-2.15, 2.26, 7.87], [-0.03, 10.56, 7.57], [-0.01, 4.22, 7.92], [2.1, 8.52, 9.62], [-2.17, 2.11, 9.86], [-0.03, 2.08, 9.74], [-0.03, 8.53, 11.67], [2.08, 8.51, 11.75], [-2.11, 2.13, 11.93], [-0.02, 10.64, 13.57], [0.0, 8.52, 13.79], [-2.13, 4.27, 13.85], [-2.14, 2.12, 15.74], [-4.26, 2.13, 15.66], [0.04, 4.27, 15.88], [2.16, 8.49, 17.59], [-2.16, 2.11, 17.81], [-0.11, 2.15, 17.68], [-4.33, 2.26, 30.85], [-1.8, 2.02, 30.92], [-3.19, 4.36, 30.13], [-0.67, 4.13, 29.93], [-0.88, 1.6, 28.42], [-3.46, 1.83, 28.45], [0.15, 3.7, 27.5], [-2.37, 3.9, 27.44], [-0.02, 10.7, 26.01], [-1.67, 1.96, 25.93], [-3.16, 4.33, 24.98], [-0.65, 4.17, 24.94], [-0.85, 1.63, 23.46], [-3.45, 1.82, 23.37], [0.16, 3.75, 22.48], [-2.36, 3.88, 22.34], [-4.3, 2.24, 20.91], [-1.65, 1.95, 20.81], [-3.32, 4.31, 19.87], [-0.55, 4.19, 19.77], [-0.07, 0.14, 30.85], [-6.06, 4.15, 30.92], [1.07, 2.23, 30.13], [-4.93, 6.26, 29.93], [-5.13, 3.72, 28.42], [-7.71, 3.95, 28.45], [-4.11, 5.83, 27.5], [-6.62, 6.03, 27.44], [4.23, 8.57, 26.01], [-5.92, 4.09, 25.93], [1.08, 2.21, 25.01], [-4.89, 6.28, 24.98], [-5.1, 3.72, 23.47], [-7.74, 3.96, 23.43], [-4.06, 5.85, 22.57], [-6.62, 6.01, 22.54], [-0.03, 0.14, 19.59], [-6.12, 4.07, 20.87], [1.04, 2.28, 20.2], [-4.96, 6.2, 20.26], [-2.2, 6.52, 30.85], [0.32, 6.27, 30.92], [-1.06, 8.61, 30.13], [1.46, 8.39, 29.93], [1.25, 5.85, 28.42], [-1.33, 6.08, 28.45], [2.27, 7.96, 27.5], [-0.24, 8.16, 27.44], [-2.15, 6.44, 26.01], [0.46, 6.22, 25.93], [-1.01, 8.59, 24.99], [1.49, 8.43, 24.93], [1.31, 5.88, 23.46], [-1.3, 6.07, 23.4], [2.38, 8.02, 22.48], [-0.23, 8.13, 22.45], [-2.2, 6.43, 20.99], [0.38, 6.2, 20.83], [-1.09, 8.56, 20.05], [1.38, 8.42, 20.1], [2.05, 4.39, 30.85], [-3.93, 8.4, 30.92], [3.19, 6.48, 30.13], [-2.8, 10.51, 29.93], [-3.0, 7.98, 28.42], [-5.59, 8.21, 28.45], [-1.98, 10.09, 27.5], [-4.5, 10.28, 27.44], [2.1, 4.32, 26.01], [-3.79, 8.35, 25.93], [3.22, 6.46, 25.01], [-2.76, 10.54, 24.94], [-2.96, 7.97, 23.52], [-5.53, 8.21, 23.41], [-1.96, 10.05, 22.46], [-4.45, 10.28, 22.49], [2.16, 4.36, 20.98], [-4.2, 8.44, 19.48], [3.1, 6.52, 20.22], [-2.81, 10.47, 20.07]], "largest_force_eV_per_A": 0.065}, "notes_on_the_results": {"warnings": ["The joined cell has rearranged, moving an atom of Ga in PdGa by 1.5 Å, and another search could end elsewhere."]}, "run_times": ["structure search with the learned potential PET-MAD and D3 (170 atoms): 343 s on 16 vCPUs (AMD EPYC).", "r²SCAN+rVV10 relaxation of a slab in our DFT code, 3 runs (80 to 170 atoms): 86 to 1,252 s each on 16 vCPUs (AMD EPYC).", "r²SCAN+rVV10 single point of a slab in our DFT code (170 atoms): 262 s on 60 vCPUs (Intel Xeon).", "r²SCAN+rVV10 single point of a slab in our DFT code, 2 runs (80 to 90 atoms): 166 to 168 s each on 16 vCPUs (AMD EPYC, Intel Xeon)."]}